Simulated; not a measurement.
{"property": "how strain changes a hop's barrier", "host": "fcc Al", "formula": "Al", "defect": "an interstitial N", "symbol": "N_i", "method": "Plane-wave PAW DFT, in a supercell of 108 sites with 6×6×6 k-points, Methfessel–Paxton smearing of 0.2 eV and the defect's own symmetry, at 0 K and without vibrations, dispersion or spin–orbit coupling. The starts are the lowest form and the highest saddle of the lowest path for long-range travel that a search with elastic bands had found in r²SCAN, without strain and with an older build. PBEsol relaxed the atoms to 0.005 eV/Å without strain, and to 0.01 at each strain of the series. The saddle, to twice those forces, came from a minimum-mode search on 2×2×2 k-points that tested its curvature and order once but not its ends, and was mostly followed by relaxations across that mode and our own Newton steps along it. r²SCAN and RPBE each moved the atoms again, without strain. Each method has its own lattice and elastic constants, and its cutoff's middle is 510 eV in PBEsol, 570 eV in r²SCAN and 510 eV in RPBE. Each relaxed cell was searched for lower electronic states of that symmetry. A strained one starts from the unstrained structure and magnetic order, so another form may come lower under strain. Dipoles come from the stress less the perfect supercell's, averaged over the defect's own symmetry.", "known_error": "This kind missed its check against measurements. The main methods missed five measured migration volumes, all small and four of them in metals, by 93% of their mean size on average, and one in its sign. PBEsol came within 15% on average of ten activation volumes of diffusion in Cu, Ag, Au and Al, but those are mostly the vacancy's formation. Five interstitials' anisotropies at rest in bcc metals came within 4% on average, though four were measured only as one range. No compound or saddle's anisotropy was checked. The k-mesh suits the barrier and the migration volume, in which its error mostly cancels, but is coarse for each state's own relaxation volume and dipole. ", "definitions": "Strain and stress are positive in tension. The conventional cell's a lies along x and its b in the plane of x and y, and tensors are listed as xx, yy, zz, yz, xz and xy. The elastic dipole is minus the formation energy's slope in the strain, with the atoms' chemical potentials fixed. The relaxation volume is that energy's slope in the pressure, where 1 Å³ is 6.24 meV/GPa. It's the crystal's change of volume at a fixed number of sites. An atom's listed neighbours are only its nearest, and may leave out bonds that are over about a tenth longer. The barrier is the saddle's energy over the lowest form's, which needn't lie beside it, and leaves out the defect's formation. The migration dipole is the saddle's less the mean over the lowest form's orientations, and a positive migration volume means that pressure raises the barrier. Under biaxial strain the crystal is a film on the named plane with a free face, and under uniaxial stress a bar along the named direction with free sides, both by linear elasticity. Slopes are for the printed orientation under each equivalent plane or direction. The series takes at each sign the one that lowers the energy most, as if the defect could turn, and does so for the form and the saddle separately, so it gives the easiest copy of this hop, which needn't be enough for long-range travel. The barrier's slopes hold only while a strain splits the lowest form's orientations by less than kT.", "notes": ["At some strains the program doubted the state or energy of the saddle (unfinished search for lower states)."], "host_crystal": {"space_group": "Fm-3m", "a_b_c_Å": {"PBEsol": [4.014, 4.014, 4.014], "r²SCAN": [3.994, 3.994, 3.994], "RPBE": [4.065, 4.065, 4.065]}, "volume_per_atom_Å3": {"PBEsol": 16.17, "r²SCAN": 15.93, "RPBE": 16.8}, "bulk_modulus_GPa": {"PBEsol": 82, "r²SCAN": 92, "RPBE": 76}, "elastic_constants_in_PBEsol_GPa": {"C11": 119, "C12": 64, "C44": 36}}, "lowest_form": {"structure_in_PBEsol": {"point_group_within_0.04_Å": "-43m", "in_words": "One N lies between the sites, with 4 Al at 1.86 Å.", "nearest_atoms_Å": ["N 0.00 0.00 0.00", "Al -1.08 1.08 1.08", "Al -1.08 -1.08 -1.08", "Al 1.08 1.08 -1.08", "Al 1.08 -1.08 1.08"]}, "Bader_charges_and_volumes_in_PBEsol": "N -2.51 e and 15.3 Å³", "elastic_dipole_eV": {"PBEsol": [5.2, 5.2, 5.2, 0.0, 0.0, 0.0], "r²SCAN": [6.6, 6.6, 6.6, 0.0, 0.0, 0.0], "RPBE": [5.1, 5.1, 5.1, 0.0, 0.0, 0.0]}, "relaxation_volume_Å3": {"PBEsol": 10.2, "r²SCAN": 11.6, "RPBE": 10.8}}, "saddle": {"structure_in_PBEsol": {"point_group_within_0.04_Å": "m", "in_words": "One N lies between the sites, with 3 Al at 1.85 to 1.92 Å and 1 Al at 2.20 Å. The host's other largest moves are Al by 0.30 Å and Al by 0.30 Å.", "nearest_atoms_Å": ["N 0.00 0.00 0.00", "Al -1.68 0.30 -0.71", "Al 0.71 0.30 1.68", "Al 0.65 -1.68 -0.65", "Al 0.57 2.04 -0.57"]}, "Bader_charges_and_volumes_in_PBEsol": "N -2.51 e and 15.7 Å³", "elastic_dipole_eV": {"PBEsol": [6.5, 1.9, 6.5, 0.6, 0.3, -0.6], "r²SCAN": [7.7, 2.6, 7.7, 0.7, 0.4, -0.7], "RPBE": [6.5, 2.0, 6.5, 0.5, 0.0, -0.5]}, "relaxation_volume_Å3": {"PBEsol": 9.6, "r²SCAN": 10.5, "RPBE": 10.5}}, "hop": {"largest_moves_between_its_ends": "N by (-1.0, -1.0, 1.0) Å", "barrier_eV": {"PBEsol": 0.9, "r²SCAN": 1.05, "RPBE": 0.91}, "migration_dipole_eV": {"PBEsol": [1.2, -3.4, 1.2, 0.6, 0.3, -0.6], "r²SCAN": [1.1, -4.1, 1.1, 0.7, 0.4, -0.7], "RPBE": [1.4, -3.1, 1.4, 0.5, 0.0, -0.5]}, "migration_volume_Å3": {"PBEsol": -0.6, "r²SCAN": -1.1, "RPBE": -0.2}, "slopes_of_the_barrier": {"meV_per_%_of_biaxial_strain": {"(1 1 1), (1 -1 1)": {"PBEsol": 8, "r²SCAN": 12, "RPBE": 1}, "(1 -1 -1)": {"PBEsol": 14, "r²SCAN": 18, "RPBE": 13}, "(1 1 -1)": {"PBEsol": -16, "r²SCAN": -13, "RPBE": -11}}, "meV_per_%_of_strain_under_uniaxial_stress": {"[1 0 0], [0 0 1]": {"PBEsol": -20, "r²SCAN": -21, "RPBE": -20}, "[0 1 0]": {"PBEsol": 42, "r²SCAN": 48, "RPBE": 41}}}, "classical_rates_with_an_assumed_prefactor_of_1e13_per_s": {"at_400_°C": {"log10_of_hops_per_s": {"PBEsol": 6.3, "r²SCAN": 5.1, "RPBE": 6.2}, "factor_at_1_GPa_of_pressure": {"PBEsol": 1.1, "r²SCAN": 1.1, "RPBE": 1.0}, "range_of_the_methods_in_decades": 1.2}}}, "agreement_of_the_methods": "Each of the defect's volumes and slopes has 3 methods. Of the 8 that aren't close to zero, they agree on every sign, and their range is a median 23% of the largest size.", "series_in_PBEsol": {"hydrostatic_pressure": {"volume_change_%": [-1.5, 0.0, 1.5], "pressure_GPa": [1.28, 0.0, -1.19], "lowest_form": {"mean_distance_from_N_to_its_4_nearest_Al_Å": [1.86, 1.865, 1.869]}, "saddle": {"mean_distance_from_N_to_its_3_nearest_Al_Å": [1.869, 1.873, 1.876]}, "barrier_eV": [0.894, 0.9, 0.904]}, "biaxial_strain_on_(1 1 1)_unless_another_is_named": {"strain_%": [-2.0, -1.0, 0.0, 1.0, 2.0], "stress_GPa": [-3.16, -1.48, 0.0, 1.28, 2.36], "volume_change_per_unit_strain": 1.12, "lowest_form": {"mean_distance_from_N_to_its_4_nearest_Al_Å": [1.858, 1.861, 1.865, 1.868, 1.872]}, "saddle": {"plane": ["(1 -1 -1)", "(1 -1 -1)", null, "(1 1 -1)", "(1 1 -1)"], "mean_distance_from_N_to_its_3_nearest_Al_Å": [1.87, 1.871, 1.873, 1.884, 1.894]}, "barrier_eV": [0.857, 0.882, 0.9, 0.887, 0.878]}, "uniaxial_stress_along_[1 0 0]_unless_another_is_named": {"strain_%": [-1.0, 0.0, 1.0], "stress_GPa": [-0.74, 0.0, 0.73], "volume_change_per_unit_strain": 0.3, "lowest_form": {"mean_distance_from_N_to_its_4_nearest_Al_Å": [1.864, 1.865, 1.866]}, "saddle": {"direction": ["[0 1 0]", null, "[1 0 0]"], "mean_distance_from_N_to_its_3_nearest_Al_Å": [1.874, 1.873, 1.874]}, "barrier_eV": [0.858, 0.9, 0.879]}}, "run_times": ["PBEsol relaxation and search for lower states of the perfect supercell, in the DFT code (108 atoms): 44 s on 16 vCPUs (AMD EPYC).", "PBEsol relaxation and search for lower states, in the DFT code (109 atoms): 138 s on 16 vCPUs (Intel Xeon).", "PBEsol relaxations and searches for lower states under strain of the perfect supercell, in the DFT code, 6 runs (108 atoms): 124 to 590 s each on 16 vCPUs (AMD EPYC, Intel Xeon).", "PBEsol relaxations and searches for lower states under strain, in the DFT code, 2 runs (109 atoms): 188 to 318 s each on 16 vCPUs (AMD EPYC).", "PBEsol relaxations and searches for lower states under strain, in the DFT code, in which at least one calculation stopped for want of memory (109 atoms): 289 s on 16 vCPUs (Intel Xeon).", "PBEsol relaxations and searches for lower states under strain, in the DFT code (109 atoms): 585 s on 32 vCPUs (Intel Xeon).", "PBEsol saddle search, in the DFT code (109 atoms): 256 s on 16 vCPUs (Intel Xeon).", "PBEsol saddle search and search for lower states, in the DFT code, in which at least one calculation stopped for want of memory (109 atoms): 337 s on 16 vCPUs (Intel Xeon).", "PBEsol saddle search and search for lower states, in the DFT code, in which at least one calculation stopped for want of memory (109 atoms): 522 s on 32 vCPUs (Intel Xeon).", "PBEsol saddle search and search for lower states, in the DFT code (109 atoms): 422 s on 32 vCPUs (AMD EPYC).", "PBEsol saddle searches and searches for lower states under strain, in the DFT code, in which at least one calculation stopped for want of memory, 3 runs (109 atoms): 167 to 355 s each on 16 vCPUs (AMD EPYC, Intel Xeon).", "PBEsol saddle searches and searches for lower states under strain, in the DFT code, in which at least one calculation stopped for want of memory, 4 runs (109 atoms): 251 to 2,940 s each on 32 vCPUs (AMD EPYC, Intel Xeon).", "PBEsol saddle searches and searches for lower states under strain, in the DFT code, 2 runs (109 atoms): 1,581 to 3,384 s each on 32 vCPUs (Intel Xeon).", "r²SCAN relaxation and search for lower states of the perfect supercell, in the DFT code (108 atoms): 62 s on 16 vCPUs (AMD EPYC).", "r²SCAN relaxation and search for lower states, in the DFT code (109 atoms): 232 s on 16 vCPUs (AMD EPYC).", "r²SCAN saddle search and search for lower states, in the DFT code, in which at least one calculation stopped for want of memory (109 atoms): 365 s on 16 vCPUs (AMD EPYC).", "r²SCAN saddle search and search for lower states, in the DFT code, in which at least one calculation stopped for want of memory (109 atoms): 754 s on 32 vCPUs (Intel Xeon).", "r²SCAN saddle search and search for lower states, in the DFT code (109 atoms): 1,118 s on 32 vCPUs (Intel Xeon).", "RPBE relaxation and search for lower states of the perfect supercell, in the DFT code (108 atoms): 35 s on 16 vCPUs (AMD EPYC).", "RPBE relaxation and search for lower states, in the DFT code (109 atoms): 193 s on 16 vCPUs (AMD EPYC 9755).", "RPBE saddle search and search for lower states, in the DFT code, in which at least one calculation stopped for want of memory (109 atoms): 569 s on 16 vCPUs (AMD EPYC 9755).", "RPBE saddle search and search for lower states, in the DFT code (109 atoms): 560 s on 32 vCPUs (Intel Xeon)."]}